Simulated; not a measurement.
{"formula": "W18O49", "space_group": "P2/m", "property": "relaxed structure and ground state", "method": {"name": "revPBE+D3", "program": "dft", "in_general": "The crystal is relaxed with density functional theory in a plane-wave PAW code, using revPBE+D3, with spin. That is revPBE, a GGA functional, with the D3(BJ) correction for dispersion forces. DFT starts from a learned potential's guess (PET-MAD or PET-OMat) where that lies near the starting structure, and from the starting structure too where the guess goes far. A few collinear magnetic orders are tried wherever a moment survives, and the relaxation keeps the starting symmetry unless such an order lowers it. All this is at 0 K, for perfectly ordered crystals, without zero-point energy, spin–orbit coupling or a Hubbard U.", "caveats": ["This is the oxide that is also written WO₂.₇₂."]}, "structure": {"cell": {"a": 14.131, "b": 3.805, "c": 17.809, "beta": 110.61}, "sites": [["W", "2m", 0.0244, 0, 0.7762], ["W", "2m", 0.0708, 0, 0.5725], ["W", "2m", 0.1244, 0, 0.0863], ["W", "2m", 0.2002, 0, 0.4134], ["W", "2m", 0.246, 0, 0.7554], ["W", "2m", 0.2847, 0, 0.9528], ["W", "2m", 0.3526, 0, 0.2787], ["W", "2m", 0.3684, 0, 0.627], ["W", "2m", 0.4944, 0, 0.8583], ["O", "1a", 0, 0, 0], ["O", "2m", 0.035, 0, 0.149], ["O", "2m", 0.0836, 0, 0.4628], ["O", "2m", 0.0918, 0, 0.3121], ["O", "2m", 0.0971, 0, 0.6935], ["O", "2m", 0.1753, 0, 0.841], ["O", "2m", 0.2065, 0, 0.0157], ["O", "2m", 0.2341, 0, 0.1877], ["O", "2m", 0.2247, 0, 0.6356], ["O", "2m", 0.2908, 0, 0.3579], ["O", "2m", 0.3048, 0, 0.5172], ["O", "2m", 0.3548, 0, 0.8683], ["O", "2m", 0.3827, 0, 0.7446], ["O", "2m", 0.4179, 0, 0.1939], ["O", "2m", 0.413, 0, 0.0348], ["O", "2m", 0.4953, 0, 0.3537], ["O", "2n", 0.0326, 0.5, 0.7773], ["O", "2n", 0.0733, 0.5, 0.5757], ["O", "2n", 0.1276, 0.5, 0.0864], ["O", "2n", 0.1962, 0.5, 0.4166], ["O", "2n", 0.246, 0.5, 0.7565], ["O", "2n", 0.2846, 0.5, 0.9485], ["O", "2n", 0.3573, 0.5, 0.2806], ["O", "2n", 0.3652, 0.5, 0.6297], ["O", "2n", 0.4873, 0.5, 0.8607]], "relaxed_in": "revPBE+D3", "starting_structure": "a calculated one from the Materials Project", "before_relaxation": {"space_group": "P2/m", "cell": {"a": 14.199, "b": 3.859, "c": 18.287, "beta": 109.71}, "sites": [["W", "2m", 0.0254, 0, 0.7766], ["W", "2m", 0.083, 0, 0.5834], ["W", "2m", 0.1252, 0, 0.0849], ["W", "2m", 0.1921, 0, 0.4176], ["W", "2m", 0.2537, 0, 0.7605], ["W", "2m", 0.2865, 0, 0.9506], ["W", "2m", 0.3449, 0, 0.2797], ["W", "2m", 0.3725, 0, 0.6277], ["W", "2m", 0.4998, 0, 0.8568], ["O", "1a", 0, 0, 0], ["O", "2m", 0.0289, 0, 0.146], ["O", "2m", 0.0738, 0, 0.4687], ["O", "2m", 0.0862, 0, 0.312], ["O", "2m", 0.105, 0, 0.6998], ["O", "2m", 0.1756, 0, 0.8413], ["O", "2m", 0.2067, 0, 0.0231], ["O", "2m", 0.2267, 0, 0.1898], ["O", "2m", 0.2336, 0, 0.6398], ["O", "2m", 0.2896, 0, 0.3589], ["O", "2m", 0.3081, 0, 0.5215], ["O", "2m", 0.3619, 0, 0.8711], ["O", "2m", 0.3891, 0, 0.7455], ["O", "2m", 0.4115, 0, 0.1961], ["O", "2m", 0.4145, 0, 0.0414], ["O", "2m", 0.4882, 0, 0.3512], ["O", "2n", 0.0338, 0.5, 0.7772], ["O", "2n", 0.0812, 0.5, 0.5835], ["O", "2n", 0.1251, 0.5, 0.0878], ["O", "2n", 0.1899, 0.5, 0.4208], ["O", "2n", 0.2527, 0.5, 0.7606], ["O", "2n", 0.2853, 0.5, 0.9495], ["O", "2n", 0.3498, 0.5, 0.2793], ["O", "2n", 0.3721, 0.5, 0.6322], ["O", "2n", 0.4906, 0.5, 0.8563]]}}, "values": {"volume_Å3_per_atom": 13.38, "density_g_per_cm3": 7.58, "formation_energy_eV_per_atom": -1.978, "band_gap_eV": 0.0, "magnetic_order": "none"}, "measured": ["Measured at an unlisted temperature: a = 14.028 Å, b = 3.783 Å, c = 17.704 Å and β = 110.59° (Lamire et al., Revue de Chimie Minerale 24, 369, 1987; COD 1001678). The relaxed volume is 1.9% larger. In the measured cell, the relaxed fractional coordinates put every atom within 0.05 Å of its measured place."], "notes_on_the_results": {"notes": ["Relaxed W₁₈O₄₉: space group P2/m, 67 atoms in the primitive cell, 13.38 Å³ per atom, 7.58 g/cm³", "Neighbours: W1, W3, W4, W6, W7, W8 and W9 have 6 O at 1.79 to 2.12 Å [WO₆ octahedron, uneven bonds, angles 70 to 107°]. W2 has 6 O at 1.90 to 2.07 Å and 1 W at 2.65 Å [WO₆ octahedron, angles 70 to 99°]. W5 has 7 O at 1.90 to 2.10 Å [WO₇ pentagonal bipyramid]. O1, O2, O4, O7, O8, O10, O11, O15, O17, O18, O19, O20, O21, O22, O23, O24 and O25 have 2 W at 1.81 to 1.99 Å (156 to 180° apart). O3, O5, O6, O12 and O13 have 3 W at 2.00 to 2.12 Å. O9 has 3 W (1 at 2.05, 1 at 2.07 and 1 at 2.09 Å). O14 has 2 W at 1.79 and 2.03 Å (165° apart). O16 has 2 W at 1.83 and 1.99 Å (151° apart).", "DFT ends in this structure both from the starting structure and from a learned potential's guess.", "Formation energy: −1.978 eV per atom, from bcc W (space group Im-3m) and O₂ molecules.", "Magnetism: no moments. No lower state came from starting with parallel or opposed spins.", "Band gap (revPBE+D3): none, so it is a metal. Its Fermi level lies about 1.0 eV above a gap of about 0.8 eV, with 10 electrons between them for every 67 atoms. The density of states at the Fermi level, averaged over about 0.1 eV, is 0.19 per eV per atom."]}, "run_times": {"this_calculation": ["The learned potential PET-MAD, first guess at the structure, which DFT may not use (67 atoms): 29 s on 4 vCPUs (Intel Xeon).", "revPBE+D3 single point, 25 runs: from 14 s (67 atoms, 32 k-points, light settings) to 11 min (134 atoms, 12 k-points, spin-polarised, light settings) on 16 vCPUs, summing to 42 min.", "revPBE+D3 relaxation, 3 runs (67 atoms, 7 steps): from 41 s to 69 s (both of those: 21 k-points, spin-polarised) on 16 vCPUs (AMD EPYC), summing to 2.9 min.", "revPBE+D3 single point with band energies (67 atoms, 60 k-points, bands at 94 k-points): 71 s on 16 vCPUs (AMD EPYC).", "s-dftd3, D3 dispersion energies at several volumes (67 atoms): 1 s on 4 vCPUs (Intel Xeon).", "Together these used 12 vCPU-hours."]}}